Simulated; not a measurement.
{"formula": "Ba2AuHfTe5", "space_group": "Cmc2_1", "property": "orbital make-up of the electronic states", "method": {"name": "r²SCAN+rVV10, with Löwdin's projections of the states", "program": "our DFT code", "known_error": "In our tests on 61 crystals, our DFT code and VASP agreed within 0.05 eV on a centre and 1 point on a share nine times in ten, but another choice of orbitals often changes a share by 10 to 60% of itself, and typically moves a centre by 0.1 eV, or by 0.3 for an early metal's d and 0.7 for a metal's p."}, "notes": ["Our DFT code projects the states on free atoms' orbitals, made orthogonal by Löwdin's method, and our own script averages over energy, so counts and shares are approximate.", "A shell's centre is the mean energy of the middle 80% of its filled states, over all its element's atoms, and its marks are the means around their 10% and 90% points. Its count includes its share of the bonds, so a formally empty shell has one too.", "Energies are from the Fermi level, and states are counted down to −12 eV, or −17 for Ba 5p, Hf 5d, Te 5s and Te 5p. A shell may have gaps between its marks, so its centre is a mean and needn't be a level. Weight in a distant band can pull a mark far out, and the centre too.", "Densities of states are of both spins, and are converged to about 5%, except beside narrow peaks and in dips. Those at the Fermi level are averaged over about 0.1 eV, so beside a steep edge they take in its tail.", "The rest of the states lies in shells that aren't named, such as most elements' outer s, or in no orbital, as between the atoms. Most metals' empty p shells aren't projected on, so their neighbours' counts and shares take in part of that weight.", "The empty d shell of Ba is projected on for the shares, and not for the counts.", "The d shell of Ba is wide enough to take in part of the neighbours' states, so its weight at the Fermi level can be too high."], "values": {"filled_shells": {"Ba 5p": {"electrons_per_atom": 6.0, "centre_eV": -13.34, "lower_mark_eV": -13.6, "upper_mark_eV": -12.6}, "Au 5d": {"electrons_per_atom": 9.7, "centre_eV": -4.1, "lower_mark_eV": -5.1, "upper_mark_eV": -2.3}, "Hf 5d": {"electrons_per_atom": 2.7, "centre_eV": null, "lower_mark_eV": null, "upper_mark_eV": -1.3}, "Te 5s": {"electrons_per_atom": 1.8, "centre_eV": -10.78, "lower_mark_eV": -11.8, "upper_mark_eV": -8.7}, "Te 5p": {"electrons_per_atom": 4.8, "centre_eV": -2.27, "lower_mark_eV": -4.4, "upper_mark_eV": -0.8}}, "states_at_the_fermi_level_per_eV_per_atom": 0.27, "mean_states_per_eV_per_atom_in_ranges_from_the_fermi_level": {"−1.5 to 0 eV": 0.65, "−0.3 to 0 eV": 0.29, "0 to 0.3 eV": 0.24, "0 to 1.5 eV": 0.2}, "shares_at_the_fermi_level_percent": {"Te 5p": 75, "Au 5d": 11, "Ba 5d": 5, "Hf 5d": 3, "Te 5s": 1, "the rest": 4}, "states_at_the_fermi_level_per_eV_per_atom_of_its_element": {"Ba 5d": 0.059, "Au 5d": 0.27, "Hf 5d": 0.083, "Te 5s": 0.004, "Te 5p": 0.37}}, "structure": {"cell": {"a": 4.326, "b": 20.382, "c": 13.726}, "sites": [["Ba", "4a", 0, 0.117, 0], ["Ba", "4a", 0, 0.1252, 0.3894], ["Au", "4a", 0, 0.4631, 0.0822], ["Hf", "4a", 0, 0.2141, 0.6887], ["Te", "4a", 0, 0.0673, 0.6872], ["Te", "4a", 0, 0.2873, 0.0448], ["Te", "4a", 0, 0.2971, 0.3293], ["Te", "4a", 0, 0.3527, 0.6924], ["Te", "4a", 0, 0.4951, 0.4017]], "relaxed_in": "r²SCAN+rVV10", "starting_structure": "a calculated one from the Alexandria database"}, "ground_state": {"method": "r²SCAN+rVV10", "program": "our DFT code", "energy_above_hull_meV_per_atom": 57, "magnetic_order": "none"}, "notes_on_the_results": {"notes": ["Part of Hf 5d lies far down, among the s bands, which pull its lower mark down to −8.5 eV, and can pull its centre too, which comes out at −2.98 eV, so neither is given as a value.", "Within 1.5 eV of the Fermi level the density of states, per eV and atom and averaged over about 0.1 eV, is highest (1.12) at −1.15 eV. Within 1.5 eV of the Fermi level it is lowest (0.094) at +1.00 eV.", "These states are calculated without spin–orbit coupling, which would split Au 5d, Ba 5p, Hf 5d and Te 5p."]}, "run_times": {"this_property": ["Our DFT code, r²SCAN+rVV10 single point with density of states, 2 runs (18 atoms, 243 k-points, 1,280-point k-mesh for the density of states): 10 min each on 16 vCPUs (Intel Xeon).", "Of these, the runs added for the analysis of the shells (methods run: r²SCAN+rVV10) used 2.7 vCPU-hours.", "Of these, the runs added for the analysis of the Fermi level (methods run: r²SCAN+rVV10) used 2.8 vCPU-hours.", "A calculation may also rest on runs that weren't added for it."]}}